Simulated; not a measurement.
{"formula": "Sr2Hf7O16", "space_group": "R-3", "property": "band gap", "method": {"name": "HSE06, without phonons or spin–orbit coupling, but for the values that name the coupling", "program": "dft"}, "notes": ["HSE06's band edges were sought on its k-mesh, at points where the ground state's bands lie at or near their edges, and where its own levels pointed to a narrower gap. So a place that symmetry doesn't fix is usually taken from those bands, and is only rough.", "The change that spin–orbit coupling makes to the gap is from HSE06 made self-consistent with it.", "Coordinates of k are in the reciprocal axes of the conventional cell."], "structure": {"cell": {"a": 6.376, "c": 26.664}, "sites": [["Sr", "6c", 0, 0, 0.3337], ["Hf", "3a", 0, 0, 0], ["Hf", "18f", 0.0022, 0.3703, 0.8848], ["O", "6c", 0, 0, 0.2362], ["O", "6c", 0, 0, 0.4296], ["O", "18f", 0.0053, 0.2785, 0.9574], ["O", "18f", 0.0129, 0.2864, 0.1367]], "relaxed_in": "r²SCAN", "starting_structure": "a calculated one from the Materials Project"}, "values": {"band_gap_eV": 6.14, "gap_type": "indirect", "valence_top_at": "zone-boundary point k = (0, 0, 1.5)", "conduction_bottom_at": "near k = (0.61, −0.32, 1.28)", "least_direct_gap_eV": 6.34, "least_direct_gap_at": "Γ", "band_gap_with_spin_orbit_eV": 6.14, "least_direct_gap_with_spin_orbit_eV": 6.34}, "ground_state": {"method": "r²SCAN", "program": "dft", "energy_above_hull_meV_per_atom": 4, "band_gap_eV": 5.02, "band_gap_with_spin_orbit_eV": 5.01, "magnetic_order": "none"}, "notes_on_the_results": {"on_the_method": {"known_error": "In our tests on 19 crystals other than halides to which it gave over 6 eV, HSE06 missed the measured gap, mostly an edge of absorption, by 0.65 eV on average, and was usually too narrow."}}, "run_times": {"this_property": ["HSE06 single point with band energies, 2 runs (25 atoms): 29 s (16 k-points, bands at 2 k-points) and 35 s (25 k-points, bands at 4 k-points) on 16 vCPUs.", "HSE06+SOC single point with band energies (25 atoms, 16 k-points, bands at 2 k-points): 2.2 min on 32 vCPUs (AMD EPYC).", "Together these used 87 vCPU-minutes."]}}